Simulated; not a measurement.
{"formula": "GaP", "crystal": "GaP", "space_group": "F-43m", "property": "how much a point defect lowers the lattice thermal conductivity", "of": {"defect": "H on P's site", "site": "4c (0.25, 0.25, 0.25)", "charge": 0, "unpaired_electrons": 0, "guest's_distance_from_that_site_in_r²SCAN_Å": 1.23, "masses_amu": {"H": 1.0, "P": 31.0}, "1e20_per_cm3_as_percent_of_the_atoms": 0.2}, "series": ["Defects on P's site in GaP, at a charge of 0, as scatterers of heat", "H on P's site in GaP, at each charge, as a scatterer of heat", "H on P's site in different crystals, at a charge of 0, as a scatterer of heat"], "method": {"programs": "VASP 6.6.1 for the forces, phono3py 4.13 for three-phonon scattering and the Boltzmann equation, FourPhonon 1.3 for four-phonon scattering, and our own scripts for the sum over the three lowest branches, isotope scattering (by Tamura's formula), relaxations, force constants and T-matrix", "steps": ["The defect's spin and starting structure were taken from a separate search of ours in VASP, among several structures. By that search's energies in r²SCAN, set against HSE06's band edges, this is its stable charge for Fermi levels from 0.74 to 1.51 eV above the valence-band top, in a gap of 2.26 eV.", "It was relaxed in r²SCAN in supercells of 64 and 216 sites, and from r²SCAN's structure in HSE06 and in PBEsol in 64, each at that method's own lattice constants. Since one k-point can distort a defect in the small supercell, r²SCAN relaxed it there with 4 symmetric ones, and the force that one alone then leaves was taken out of the other two methods' relaxations. Its distances and stretching constants are given for the large supercell in r²SCAN, and for the small one in the other two.", "In each of those, force constants were calculated for the guest and its first neighbours, and for any far-moved or spin-bearing atoms and their neighbours, by moves of ±0.02 Å, with symmetry used for equivalent atoms. In r²SCAN's small supercell that was done for the nearest 19 atoms, out to about the second neighbours, and every method takes the outer ones' part from there. HSE06 and PBEsol take the change from the small supercell to the large one from r²SCAN. Further out, to about 11 Å, the change in the force constants comes from the defect's strain and the pure crystal's third-order constants.", "Each phonon's rate of scattering is the T-matrix's, which holds to all orders for one defect in an endless crystal (after Mingo and others, 2010). It's averaged over the defect's orientations, multiplied by the concentration, and added to the phonon's other rates. A rate that is given for a frequency is a weighted mean over the phonons within about 12% of it, each scaled to it as the fourth power (or within about 20% and as the square, for the pure crystal's). So near a sharp resonance it can be far from the rate at that very frequency. Mass and bonds interfere, so their separate parts don't add up to the whole. A resonance here is a frequency at which one scattering channel's phase shift rises through an odd multiple of π/2, where that channel scatters as strongly as it can. It may be sharp or very broad, and is counted only if the shift goes on by at least 0.1π before it falls back. The shifts are found with the crystal's spectrum smoothed over about 0.2% of its highest frequency, so a resonance that needs a sharper feature of that spectrum, such as a flat band's edge, isn't counted. In 200 tests on coarser grids of frequencies and wavevectors, 96% gave the same result within 3%. In the others the lowest resonance moved by up to 60%, or was found on only one grid.", "The pure crystal was relaxed in each method, at 0 K and with no thermal expansion. HSE06's was relaxed in r²SCAN with the hybrid's change in the forces and stress added, as found in a supercell of 64 atoms.", "Its harmonic force constants come from moving each atom by ±0.02 Å, in r²SCAN in a supercell of 216 atoms. HSE06's and PBEsol's are those, plus the method's own difference from r²SCAN in 64 atoms. Each supercell has one k-point, away from Γ, and a cutoff of 420 eV. The host's Ga has its d shell in the PAW core. The dipoles' long-range part has VASP's Born charges in PBEsol, and the electronic permittivity in r²SCAN from our DFT code. It's multiplied by 1.02 in HSE06 and 0.89 in PBEsol, as fitted to their distant force constants.", "Its third- and fourth-order constants were fitted to the forces in small, randomly shaken supercells, in r²SCAN and in PBEsol. HSE06 has no fit of its own. It takes r²SCAN's, with the third order multiplied by 1.01, the ratio of the two methods' cubic forces in one shaken supercell.", "The conductivity is the lattice's alone, with three-phonon, four-phonon and natural isotope scattering, and is a mean over directions unless one is named. Relaxation times were summed over a mesh of 29,791 wavevectors, except in the three lowest branches, which our own script summed over 6,000 distinct ones that crowd towards Γ. There the three- and four-phonon rates are interpolated, with the three-phonon ones near Γ calculated on meshes two and four times as fine. For longer waves than were calculated, both are taken to fall as the square of the frequency. What the full solution of the Boltzmann equation adds to the relaxation times' result was taken from a mesh of 9,261 wavevectors, and the tunnelling between branches was added."], "known_error": "This method missed our pass mark against measurements at 300 K. For 11 impurities that give few free carriers, r²SCAN's added thermal resistivity is typically off by a factor of 1.6, either way, where the mark was 1.5. The worst three are off by 2.5 to 3, and the conductivity itself typically by 22%. Of 21 pairs of their samples that differ clearly, 15 are in the right order. A twelfth impurity gave no result. The change in the force constants is cut off beyond the nearest atoms, in every method alike. Against r²SCAN's own forces for a frozen sound wave, on ten dopants, that put the bonds' part of the scattering off by about 10% in the middle of the acoustic band, and by a typical factor of 1.5 (2.7 at worst) at the lowest frequencies tested, either way. Against published calculations of 12 defects, r²SCAN's added resistivity is within 40% for nine. For three shallow dopants it's about two to four times smaller than theirs, which we haven't explained."}, "results": {"r²SCAN": {"mean_conductivity_at_300_K_W_per_m_K": {"pure": 103, "1e17 per cm³": 102, "1e18 per cm³": 95.7, "1e19 per cm³": 68.2, "1e20 per cm³": 32.1, "1e21 per cm³": 13.4}, "defects_per_cm3_that_lower_it_by": {"a tenth": 1.6e+18, "half": 2.7e+19}, "with_1e20_defects_per_cm3": {"fall_at_300_K_percent": 69, "added_thermal_resistivity_at_300_K_m_K_per_kW": 21, "conductivity_at_300_K_with_part_of_the_scattering_W_per_m_K": {"the change of mass alone": 90.5, "the change of the bonds alone": 30.2}, "other_conductivities_W_per_m_K": {"at 200 K": {"pure": 173, "with_defects": 45.6}, "at 400 K": {"pure": 71.1, "with_defects": 25.5}, "at 600 K": {"pure": 42.1, "with_defects": 18.7}, "with boundaries that limit free paths to 20 nm, at 300 K": {"pure": 8.03, "with_defects": 5.35}, "with boundaries that limit free paths to 100 nm, at 300 K": {"pure": 22.3, "with_defects": 9.86}, "with boundaries that limit free paths to 1000 nm, at 300 K": {"pure": 58.9, "with_defects": 17.4}}, "below_which_half_of_the_heat_is_carried_by_relaxation_times_at_300_K": {"frequency_THz": {"pure": 2.1}, "free_path_nm": {"pure": 770}}, "mean_scattering_rates_of_phonons_at_300_K_per_ns": {"0.5 THz": {"by_the_defects": 0.039, "by_their_mass_alone": 0.0016, "by_their_bonds_alone": 0.038, "in_the_pure_crystal": 0.77}, "1 THz": {"by_the_defects": 0.75, "by_their_mass_alone": 0.027, "by_their_bonds_alone": 0.77, "in_the_pure_crystal": 5.0}, "1.5 THz": {"by_the_defects": 5.8, "by_their_mass_alone": 0.15, "by_their_bonds_alone": 6.9, "in_the_pure_crystal": 3.6}, "2 THz": {"by_the_defects": 58, "by_their_mass_alone": 0.53, "by_their_bonds_alone": 79, "in_the_pure_crystal": 3.9}, "3 THz": {"by_the_defects": 74, "by_their_mass_alone": 4.6, "by_their_bonds_alone": 84, "in_the_pure_crystal": 28}, "4 THz": {"by_the_defects": 80, "by_their_mass_alone": 5.4, "by_their_bonds_alone": 100, "in_the_pure_crystal": 160}}}, "lowest_resonance": {"frequency_THz": 2.2}, "the_guest's_neighbours": [{"to": "2 Ga", "distance_Å": 1.84, "stretching_constant_eV_per_Å2": 0.3}, {"to": "2 Ga", "distance_Å": 3.03, "stretching_constant_eV_per_Å2": 0.2}], "P's_neighbours_in_the_pure_crystal": [{"to": "4 Ga", "distance_Å": 2.37, "stretching_constant_eV_per_Å2": 6.4}], "principal_stiffnesses_against_moving_that_atom_alone_eV_per_Å2": {"H": [1.8, 2.2, 2.9], "P in the pure crystal": [13.1, 13.1, 13.1]}}, "HSE06": {"mean_conductivity_at_300_K_W_per_m_K": {"pure": 113, "1e17 per cm³": 112, "1e18 per cm³": 103, "1e19 per cm³": 70.7, "1e20 per cm³": 32.7, "1e21 per cm³": 13.7}, "defects_per_cm3_that_lower_it_by": {"a tenth": 1.2e+18, "half": 2.2e+19}, "with_1e20_defects_per_cm3": {"fall_at_300_K_percent": 71, "added_thermal_resistivity_at_300_K_m_K_per_kW": 22, "conductivity_at_300_K_with_part_of_the_scattering_W_per_m_K": {"the change of mass alone": 98.5, "the change of the bonds alone": 30.7}, "other_conductivities_W_per_m_K": {"at 200 K": {"pure": 189, "with_defects": 46.4}, "at 400 K": {"pure": 78.3, "with_defects": 26.1}, "at 600 K": {"pure": 46.7, "with_defects": 19.2}, "with boundaries that limit free paths to 20 nm, at 300 K": {"pure": 8.41, "with_defects": 5.5}, "with boundaries that limit free paths to 100 nm, at 300 K": {"pure": 23.6, "with_defects": 9.99}, "with boundaries that limit free paths to 1000 nm, at 300 K": {"pure": 63.2, "with_defects": 17.3}}, "below_which_half_of_the_heat_is_carried_by_relaxation_times_at_300_K": {"frequency_THz": {"pure": 2.1}, "free_path_nm": {"pure": 840}}, "mean_scattering_rates_of_phonons_at_300_K_per_ns": {"0.5 THz": {"by_the_defects": 0.042, "by_their_mass_alone": 0.0016, "by_their_bonds_alone": 0.041, "in_the_pure_crystal": 0.75}, "1 THz": {"by_the_defects": 0.82, "by_their_mass_alone": 0.026, "by_their_bonds_alone": 0.86, "in_the_pure_crystal": 4.4}, "1.5 THz": {"by_the_defects": 7.0, "by_their_mass_alone": 0.14, "by_their_bonds_alone": 8.6, "in_the_pure_crystal": 3.4}, "2 THz": {"by_the_defects": 83, "by_their_mass_alone": 0.51, "by_their_bonds_alone": 110, "in_the_pure_crystal": 3.5}, "3 THz": {"by_the_defects": 74, "by_their_mass_alone": 4.5, "by_their_bonds_alone": 85, "in_the_pure_crystal": 24}, "4 THz": {"by_the_defects": 80, "by_their_mass_alone": 5.7, "by_their_bonds_alone": 100, "in_the_pure_crystal": 120}}}, "lowest_resonance": {"frequency_THz": 2.2}, "the_guest's_neighbours": [{"to": "2 Ga", "distance_Å": 1.85, "stretching_constant_eV_per_Å2": 0.0}, {"to": "2 Ga", "distance_Å": 3.04, "stretching_constant_eV_per_Å2": 0.2}], "P's_neighbours_in_the_pure_crystal": [{"to": "4 Ga", "distance_Å": 2.37, "stretching_constant_eV_per_Å2": 6.7}], "principal_stiffnesses_against_moving_that_atom_alone_eV_per_Å2": {"H": [1.8, 2.2, 2.7], "P in the pure crystal": [13.5, 13.5, 13.5]}}, "PBEsol": {"mean_conductivity_at_300_K_W_per_m_K": {"pure": 98.3, "1e17 per cm³": 97.5, "1e18 per cm³": 91.4, "1e19 per cm³": 65.8, "1e20 per cm³": 31.7, "1e21 per cm³": 13.4}, "defects_per_cm3_that_lower_it_by": {"a tenth": 1.5e+18, "half": 2.9e+19}, "with_1e20_defects_per_cm3": {"fall_at_300_K_percent": 68, "added_thermal_resistivity_at_300_K_m_K_per_kW": 21, "conductivity_at_300_K_with_part_of_the_scattering_W_per_m_K": {"the change of mass alone": 85.3, "the change of the bonds alone": 30.2}, "other_conductivities_W_per_m_K": {"at 200 K": {"pure": 168, "with_defects": 45.0}, "at 400 K": {"pure": 66.4, "with_defects": 25.1}, "at 600 K": {"pure": 38.3, "with_defects": 18.2}, "with boundaries that limit free paths to 20 nm, at 300 K": {"pure": 8.13, "with_defects": 5.4}, "with boundaries that limit free paths to 100 nm, at 300 K": {"pure": 22.0, "with_defects": 9.79}, "with boundaries that limit free paths to 1000 nm, at 300 K": {"pure": 56.3, "with_defects": 17.0}}, "below_which_half_of_the_heat_is_carried_by_relaxation_times_at_300_K": {"frequency_THz": {"pure": 2.0}, "free_path_nm": {"pure": 760}}, "mean_scattering_rates_of_phonons_at_300_K_per_ns": {"0.5 THz": {"by_the_defects": 0.045, "by_their_mass_alone": 0.002, "by_their_bonds_alone": 0.044, "in_the_pure_crystal": 0.88}, "1 THz": {"by_the_defects": 0.91, "by_their_mass_alone": 0.033, "by_their_bonds_alone": 0.94, "in_the_pure_crystal": 3.4}, "1.5 THz": {"by_the_defects": 8.2, "by_their_mass_alone": 0.19, "by_their_bonds_alone": 9.9, "in_the_pure_crystal": 3.5}, "2 THz": {"by_the_defects": 87, "by_their_mass_alone": 0.76, "by_their_bonds_alone": 110, "in_the_pure_crystal": 5.6}, "3 THz": {"by_the_defects": 77, "by_their_mass_alone": 7.4, "by_their_bonds_alone": 82, "in_the_pure_crystal": 32}, "4 THz": {"by_the_defects": 77, "by_their_mass_alone": 7.5, "by_their_bonds_alone": 88, "in_the_pure_crystal": 110}}}, "lowest_resonance": {"frequency_THz": 2.0}, "the_guest's_neighbours": [{"to": "2 Ga", "distance_Å": 1.85, "stretching_constant_eV_per_Å2": 0.6}, {"to": "2 Ga", "distance_Å": 3.0, "stretching_constant_eV_per_Å2": 0.2}], "P's_neighbours_in_the_pure_crystal": [{"to": "4 Ga", "distance_Å": 2.37, "stretching_constant_eV_per_Å2": 6.5}], "principal_stiffnesses_against_moving_that_atom_alone_eV_per_Å2": {"H": [1.5, 1.8, 3.3], "P in the pure crystal": [12.5, 12.5, 12.5]}}}, "agreement": "At 300 K, 1e20 of these defects per cm³ lower the mean conductivity by 69% in r²SCAN, 71% in HSE06 and 68% in PBEsol. So the methods agree closely on the added resistivity, whose largest value is 1.02 times the smallest. Beside that of the P that it replaces, the guest's mean stiffness is 82% lower in r²SCAN, 83% lower in HSE06 and 82% lower in PBEsol. In every method the change of the bonds alone scatters more than that of mass. The lowest resonance is at 2.2 THz in r²SCAN, 2.2 THz in HSE06 and 2.0 THz in PBEsol.", "structure": {"host": {"cell_in_Å": {"r²SCAN": {"a": 5.467}, "HSE06": {"a": 5.463}, "PBEsol": {"a": 5.474}}, "sites_in_r²SCAN": [["Ga", "4a", 0.0, 0.0, 0.0], ["P", "4c", 0.25, 0.25, 0.25]], "starting_structure": "a measured one from the Crystallography Open Database"}, "the_guest's_place_in_r²SCAN_as_fractions_of_the_cell": [0.25, 0.25, 0.476], "nearby_atoms_in_r²SCAN_in_Å_from_the_guest_with_x_along_a_and_y_in_the_plane_of_a_and_b": [["H", 0.0, 0.0, 0.0], ["Ga", 1.28, -1.28, 0.33], ["Ga", -1.28, 1.28, 0.33], ["Ga", -0.99, -0.99, -2.69], ["Ga", 0.99, 0.99, -2.69], ["P", 2.76, 0.04, 1.57], ["P", -0.04, -2.76, 1.57], ["P", -2.76, -0.04, 1.57], ["P", 0.04, 2.76, 1.57], ["Ga", -1.39, -1.39, 2.94], ["Ga", 1.39, 1.39, 2.94], ["P", 2.54, 2.54, -1.31], ["P", -2.54, -2.54, -1.31], ["P", 2.61, -2.61, -1.2], ["P", -2.61, 2.61, -1.2]]}, "notes": {"on all the methods": ["These values are for this defect alone, spread at random, with no clusters or precipitates. The higher concentrations may be far more than the crystal can dissolve.", "In r²SCAN the guest has moved 1.2 Å off the site of the P that it replaces, so it isn't a plain substitution, and is more like an interstitial beside a vacancy.", "Spin–orbit coupling is left out.", "In r²SCAN, the added resistivity at 1e20 per cm³ changes by 0.15% without the finest mesh of wavevectors, by relaxation times, and by under 0.1% if the second neighbours' own force constants come from the strain alone.", "The pure crystal's own force constants and scattering rates were calculated once beforehand, in 113 core-hours, which the runs below leave out."], "on r²SCAN": ["Left free, it lost some of the symmetry of r²SCAN's structure in the small supercell, but gained under 1 meV by that. The single k-point lacks that symmetry too and is the likely cause, so it was relaxed again with the symmetry held, and that is the structure used."], "on PBEsol": ["Left free, it lost some of the symmetry of r²SCAN's structure in the small supercell, but gained under 1 meV by that. The single k-point lacks that symmetry too and is the likely cause, so it was relaxed again with the symmetry held, and that is the structure used."]}, "run_times": ["r²SCAN relaxation in VASP, 4 runs (64 to 216 atoms): 312 to 885 s each on 32 vCPUs (AMD EPYC, Intel Xeon).", "r²SCAN relaxation in VASP (64 atoms): 47 s on 16 vCPUs (AMD EPYC).", "r²SCAN force constants in VASP (64 atoms): 1,303 s on 16 vCPUs (AMD EPYC).", "the change in the force constants, and the supercell's stability, 4 runs: 2 s each on 4 vCPUs (AMD EPYC, Intel Xeon).", "r²SCAN force constants in VASP, 5 runs (216 atoms): 1,182 to 2,193 s each on 32 vCPUs (AMD EPYC, Intel Xeon).", "the change in the force constants, matched between the supercells, 3 runs: 1 s each on 4 vCPUs (Intel Xeon).", "the T-matrix, and the Boltzmann equation in phono3py, 3 runs: 388 to 468 s each on 16 vCPUs (AMD EPYC).", "the scattering's phase shifts, for any resonances, 3 runs: 102 to 120 s each on 16 vCPUs (AMD EPYC).", "HSE06 relaxation in VASP (64 atoms): 219 s on 16 vCPUs (AMD EPYC).", "HSE06 force constants in VASP, 2 runs (64 atoms): 600 to 2,855 s each on 16 vCPUs (AMD EPYC, Intel Xeon).", "PBEsol relaxation in VASP, 2 runs (64 atoms): 85 to 1,087 s each on 16 vCPUs (AMD EPYC, Intel Xeon).", "PBEsol force constants in VASP (64 atoms): 365 s on 16 vCPUs (AMD EPYC)."]}